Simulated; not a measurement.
{"formula": "C8H18N3OP", "space_group": "P-1", "property": "orbital make-up of the electronic states", "method": {"name": "r²SCAN+rVV10, with Löwdin's projections of the states", "program": "our DFT code", "known_error": "In our tests on 61 crystals, our DFT code and VASP agreed within 0.05 eV on a centre and 1 point on a share nine times in ten, but another choice of orbitals often changes a share by 10 to 60% of itself, and typically moves a centre by 0.1 eV, or by 0.3 for an early metal's d and 0.7 for a metal's p."}, "notes": ["Our DFT code projects the states on free atoms' orbitals, made orthogonal by Löwdin's method, and our own script averages over energy, so counts and shares are approximate.", "A shell's centre is the mean energy of the middle 80% of its filled states, over all its element's atoms, and its marks are the means around their 10% and 90% points. Its count includes its share of the bonds, so a formally empty shell has one too.", "Energies are from the valence-band top, and states are counted down to −12 eV. A shell may have gaps between its marks, so its centre is a mean and needn't be a level. Weight in a distant band can pull a mark far out, and the centre too.", "The shares of the highest filled and the lowest empty state are means over any states that are degenerate with them. Those within 0.3 eV can differ, since a flatter band nearby can outweigh that state.", "The remaining notes are on the crystal's structure and ground state.", "In a crystal of molecules, the gap in r²SCAN+rVV10 was typically 35 to 45% narrower than by G₀W₀ in our tests."], "caution": "Some of these results are doubtful; see the notes after them.", "values": {"filled_shells": {"C 2p": {"electrons_per_atom": 2.9, "centre_eV": -4.37, "lower_mark_eV": -7.3, "upper_mark_eV": -1.9}, "H 1s": {"electrons_per_atom": 0.6, "centre_eV": -4.81, "lower_mark_eV": -8.4, "upper_mark_eV": -2.4}, "P 3p": {"electrons_per_atom": 1.4, "centre_eV": -5.89, "lower_mark_eV": -10.2, "upper_mark_eV": -2.3}, "O 2p": {"electrons_per_atom": 5.0, "centre_eV": -2.38, "lower_mark_eV": -5.5, "upper_mark_eV": -0.9}, "N 2p": {"electrons_per_atom": 3.9, "centre_eV": -3.43, "lower_mark_eV": -8.0, "upper_mark_eV": -0.1}}, "shares_within_0.3_eV_of_the_valence_band_top_percent": {"N 2p": 70, "C 2p": 13, "O 2p": 5, "H 1s": 5, "the rest": 5}, "shares_within_0.3_eV_of_the_conduction_band_bottom_percent": {"H 1s": 41, "C 2p": 13, "N 2p": 2, "P 3p": 1, "the rest": 43}, "shares_of_the_highest_filled_state_percent": {"N 2p": 71, "C 2p": 13, "H 1s": 5, "O 2p": 5, "P 3p": 1, "the rest": 5}, "shares_of_the_lowest_empty_state_percent": {"H 1s": 46, "C 2p": 8, "N 2p": 1, "the rest": 45}}, "structure": {"cell": {"a": 5.212, "b": 9.413, "c": 11.147, "alpha": 95.77, "beta": 96.79, "gamma": 102.12}, "sites": [["C", "2i", 0.0406, 0.3108, 0.4649], ["C", "2i", 0.091, 0.4449, 0.8171], ["C", "2i", 0.1824, 0.2248, 0.3844], ["C", "2i", 0.2098, 0.3181, 0.8485], ["C", "2i", 0.2516, 0.3053, 0.9827], ["C", "2i", 0.2759, 0.098, 0.4292], ["C", "2i", 0.3323, 0.3112, 0.298], ["C", "2i", 0.3843, 0.2619, 0.7675], ["H", "2i", 0.0519, 0.4434, 0.7187], ["H", "2i", 0.0477, 0.7548, 0.4688], ["H", "2i", 0.0966, 0.5623, 0.1466], ["H", "2i", 0.0613, 0.2776, 0.0166], ["H", "2i", 0.1152, 0.6536, 0.5906], ["H", "2i", 0.179, 0.4088, 0.514], ["H", "2i", 0.1956, 0.349, 0.2333], ["H", "2i", 0.2223, 0.5498, 0.8568], ["H", "2i", 0.2198, 0.9593, 0.9665], ["H", "2i", 0.2457, 0.0705, 0.5195], ["H", "2i", 0.361, 0.4104, 0.033], ["H", "2i", 0.4101, 0.9624, 0.8531], ["H", "2i", 0.3614, 0.2221, 1.0036], ["H", "2i", 0.4438, 0.2466, 0.2469], ["H", "2i", 0.4472, 0.0702, 0.3937], ["H", "2i", 0.4305, 0.3147, 0.6879], ["H", "2i", 0.4704, 0.408, 0.3491], ["H", "2i", 0.4649, 0.7902, 0.192], ["P", "2i", 0.0038, 0.016, 0.7962], ["O", "2i", 0.234, 0.9867, 0.1407], ["N", "2i", 0.0315, 0.0745, 0.3424], ["N", "2i", 0.107, 0.185, 0.7611], ["N", "2i", 0.2214, 0.9462, 0.8744]], "relaxed_in": "r²SCAN+rVV10", "starting_structure": "a measured one from the Crystallography Open Database"}, "ground_state": {"method": "r²SCAN+rVV10", "program": "our DFT code", "energy_above_hull_meV_per_atom": 145, "magnetic_order": "none"}, "notes_on_the_results": {"notes": ["What a shell has below the lowest energy that is counted, as in the 2s bands of N, O and F, is left out, so its count can be short. That limit may run through a band here, so the marks and centres of P 3p may depend on it.", "The rest of the states lies in shells that aren't named, such as most elements' outer s, or in no orbital, as between the atoms. At the conduction-band bottom it is so large that the named shells are a poor description.", "The remaining notes are on the crystal's structure and ground state.", "Its volume ends 8% smaller than in the measured structure from which it began. The calculation leaves out thermal and zero-point expansion."]}, "run_times": {"this_property": ["Our DFT code, r²SCAN+rVV10 single point with density of states (62 atoms, 45 k-points, 330-point k-mesh for the density of states): 1.9 min on 16 vCPUs (AMD EPYC)."]}}